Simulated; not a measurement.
{"formula": "Li2SnSe3", "space_group": "Cc", "property": "relaxed structure and formation energy", "method": {"name": "r²SCAN+rVV10", "program": "dft", "known_error": "On compounds with a large volume per atom in our tests, it missed measured formation enthalpies by 0.06 eV per atom and volumes by 1.7% on average. Its competing phases and elements may have used any of our builds. Put on one zero, their energies agreed within 0.13 meV per atom in nine of ten, but about one magnetic run in fifty ended in another state."}, "notes": ["A learned potential took the relaxation's first steps, and DFT finished it. No distortion of lower symmetry was looked for, except any that an order of spins or orbitals brings, so the crystal may be unstable against one.", "The values with spin–orbit coupling rest on a further run, with no atom moved. All the others leave it out.", "The hull is built from a list of measured and predicted phases of these elements, in the same method. Most of those were relaxed by a learned potential and then loosely by DFT, which in a few left the potential's cell as it was.", "A label such as Li1 counts that element's sites, in the structure's order.", "The formation energy is relative to bcc Li, grey Sn and trigonal Se.", "The gap in r²SCAN+rVV10 is typically 20 to 30% too narrow, by our tests."], "values": {"formation_energy_eV_per_atom": -0.949, "energy_above_hull_meV_per_atom": 0, "cohesive_energy_eV_per_atom": 3.42, "band_gap_eV": 1.69, "gap_is_direct": true, "least_direct_gap_eV": 1.69, "density_g_per_cm3": 4.05, "volume_Å3_per_atom": 25.24, "magnetic_order": "none", "formation_energy_with_spin_orbit_eV_per_atom": -0.947, "band_gap_with_spin_orbit_eV": 1.62, "least_direct_gap_with_spin_orbit_eV": 1.62, "dimensions_of_bonding": 3, "is_polar": true, "nearest_neighbours_Å": {"Sn–Se": 2.48, "Li–Se": 2.49}, "neighbours": {"Li1": "4 Se at 2.51 to 2.67 Å [LiSe₄ tetrahedron, angles 102 to 115°]", "Li2": "4 Se (2 at 2.49, 1 at 2.50 and 1 at 2.63 Å) [LiSe₄ tetrahedron, angles 105 to 115°]", "Sn": "4 Se (2 at 2.48, 1 at 2.61 and 1 at 2.62 Å) [SnSe₄ tetrahedron, angles 102 to 117°]", "Se1": "1 Sn at 2.48 Å and 3 Li (1 at 2.49, 1 at 2.51 and 1 at 2.52 Å)", "Se2": "1 Sn at 2.48 Å and 3 Li (1 at 2.49, 1 at 2.50 and 1 at 2.53 Å)", "Se3": "2 Sn at 2.61 and 2.62 Å and 2 Li at 2.63 and 2.67 Å"}, "shortest_distances_of_other_pairs_Å": {"Li–Sn": 3.92}, "lowest_mixture_of_other_formulas": [{"formula": "Li4SnSe4", "space_group": "Pnma", "share_of_atoms": 0.75, "formation_energy_eV_per_atom": -1.108, "structure_is_from": "the Materials Project"}, {"formula": "SnSe2", "space_group": "P-3m1", "share_of_atoms": 0.25, "formation_energy_eV_per_atom": -0.443, "structure_is_from": "the Materials Project"}], "energy_above_that_mixture_meV_per_atom": -7}, "measured": ["Measured at 173 K: a = 12.522 Å, b = 7.214 Å, c = 7.769 Å and β = 120.96° (Kaib et al., Chemistry of Materials, 2013; COD 4001782). The relaxed volume is 0.7% larger. In the measured cell, the relaxed fractional coordinates put every atom within 0.15 Å of its measured place.", "Measured on Li2SnSe3 (monoclinic): density 4.078 g/cm³ (single crystal, calculated from X-ray cell).", "Measured: volume 25.08 Å³/atom (173 K, diffraction)."], "structure": {"cell": {"a": 12.522, "b": 7.21, "c": 7.826, "beta": 120.98}, "sites": [["Li", "4a", 0, 0.0658, 0], ["Li", "4a", 0.1739, 0.4123, 0.5264], ["Sn", "4a", 0.3172, 0.0852, -0.0068], ["Se", "4a", 0.1235, 0.0972, 0.3746], ["Se", "4a", 0.2921, 0.4174, 0.897], ["Se", "4a", 0.4575, 0.0797, 0.3828]], "relaxed_in": "r²SCAN+rVV10", "before_relaxation": {"source": "a measured one from the Crystallography Open Database", "space_group": "Cc", "cell": {"a": 12.522, "b": 7.214, "c": 7.769, "beta": 120.96}, "sites": [["Li", "4a", 0, 0.065, 0], ["Li", "4a", 0.189, 0.411, 0.557], ["Sn", "4a", 0.3182, 0.0835, 0.0029], ["Se", "4a", 0.1261, 0.0993, 0.3812], ["Se", "4a", 0.2942, 0.4143, 0.9092], ["Se", "4a", 0.4578, 0.0776, 0.3915]]}}, "notes_on_the_results": {"notes": ["Through its 4 Se, each Li shares corners with 7 Li (Li–Se–Li 106 to 119°) and 5 Sn. Through its 4 Se, Sn shares corners with 10 Li and 2 Sn (Sn–Se–Sn 103°).", "Another structure of this formula, one built by analogy with a form of Li₂SnS₃, in space group C2/c, lies 8 meV per atom above the crystal.", "The relaxed crystal is itself among the listed phases, one from the Materials Project, and the Materials Project or the COD lists a sample in its space group.", "No moments survive from a start with parallel spins.", "The band gap is direct, at Γ."]}, "run_times": {"relaxation_and_ground_state": ["r²SCAN+rVV10 single point, 3 runs (12 atoms): from 9 s (3×3×3 k-mesh) to 34 s (5×5×5 k-mesh) on 4 vCPUs (Intel Xeon), summing to 71 s.", "r²SCAN+rVV10 relaxation (12 atoms, 36 k-points, 6 steps): 32 s on 4 vCPUs (Intel Xeon Platinum 8488C).", "r²SCAN+rVV10 single point with band energies, 2 runs (12 atoms, 36 k-points): 9 s (bands at 5 k-points) and 84 s (bands at 75 k-points) on 4 vCPUs (AMD EPYC).", "r²SCAN+rVV10+SOC single point with band energies (12 atoms, 3×3×3 k-mesh, bands at 10 k-points): 29 s on 4 vCPUs (AMD EPYC 9R45).", "Together these used 15 vCPU-minutes."]}}